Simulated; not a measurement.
{"step": "CH3OH* → CH3O* + H*", "face": "NiSi₂(111)", "about": "Part of a network of reactions for the thermal atomic layer deposition of NiSi2 on itself. The slab was cut from the crystal at rev-vdW-DF2's lattice (a = 5.437 Å), and is 10.9 Å thick, with its lowest 50% of atoms held and Si outermost. In rev-vdW-DF2 it had the lowest surface energy of 18 endings of 9 low-index faces that aren't polar, each in its smallest cell, at chemical potentials midway between those of the film's equilibria with its two neighbouring solids. In rev-vdW-DF2's tests of this slab with Cl, CO and an adatom, a finer k-mesh than the energies' moved an energy of adsorption by up to 0.02 eV (2.5%), a wider cell (where the site was the same) by 0.009 eV (1.1%), and more held layers by 0.01 eV (1.2%), where the percentages are of those energies' mean size.", "method": "Plane-wave PAW DFT in our DFT code. rev-vdW-DF2 made the structures and vibrations, from starts that learned potentials proposed, and r²SCAN+rVV10, optB88-vdW and RPBE are single points on those structures. optB88-vdW is close kin to rev-vdW-DF2, so their agreement shows little, and RPBE has no dispersion, so it binds large fragments too weakly. A star marks what is adsorbed. Each fragment is alone in its cell on a clean face, where a film that grows is crowded and rough. Energies are electronic, with no zero-point energy unless they say so. The slab is Ni36Si72, with its lowest 54 atoms held, in a cell of 1.15 nm² by 27.5 Å, with a dipole correction. Its k-mesh is 2×2 shifted for structures and 3×3 shifted for energies, which are extrapolated from a Gaussian smearing of 0.2 eV. Each energy had a search for lower electronic states. rev-vdW-DF2's also tested for a magnet, and the other methods have spin only where it found one. Wavenumbers are with the slab held still, so by the reduced mass the stretch of a bond to one of its atoms is too low, by up to about half where that atom is much the lighter. Reactants and products are each at their lowest found, and apart, from runs that aren't among those timed here. Free molecules and solids were relaxed in rev-vdW-DF2 too, in cells and meshes of their own, and each method has one cutoff for them and the slab. Atoms count as bonded within 1.22 times the sum of their covalent radii plus 0.1 Å, and hollows of different stacking aren't told apart.", "search": "The learned potential PET-MAD began 18 scans and 40 guesses with the bonds half made, and refined the lowest, which it also tried at 24 other places. Another learned potential climbed from 32 copies of the lowest tops. DFT tried 3 of the lowest paths, and a lower one may exist. Moves between sites and conformers are taken to be faster than the step. One calculator jumped between all these structures, which is the likely cause of any warning on its trajectory's energy.", "known_errors": ["Against 15 barriers of small molecules on Ru, Rh, Ir and NiAl, derived from measurements (three are those of functionals that match molecular beams, one of them RPBE), the mean absolute error was 0.41 eV (46% of the mean size) in rev-vdW-DF2, 0.50 (55%) in r²SCAN+rVV10, 0.35 (39%) in optB88-vdW and 0.16 (18%) in RPBE. On average rev-vdW-DF2 put the 7 from the gas 0.56 eV (77%) too low, the 5 splittings on the surface 0.29 eV (31%) too low and the 3 recombinations 0.28 eV (22%) too high. In rev-vdW-DF2, 29 differences between them of over 0.2 eV (0.87 on average) were 58% off, and 86% had the right sign. So rev-vdW-DF2 missed our pass mark (0.2 eV and 25%, with differences under 50% off and 85% right in sign). RPBE met it. Trends between faces are barely tested. No measured case had a halogen, a precursor or a large ligand, or was on Mo or a silicide.", "A random 162 steps were searched again on PET-MAD alone, about three times as hard and from another seed. In rev-vdW-DF2 its top was over 0.1 eV lower (about 14% of a typical barrier) in 24, and that much higher in 11. Only 10 of the lower ones were converged saddles that lead to the products, and those were at most 0.5 eV lower.", "As a test of the program alone, VASP made r²SCAN+rVV10 single points on the same structures for 1099 steps of smaller fragments without spin. Its barriers differed from our DFT code's by a mean 0.004 eV (0.6% of their mean size), and by at most 0.03."], "outcome": "The top is a saddle that was converged on DFT's forces, with a negative curvature along its mode. DFT relaxations from its two sides gave the structures before and after it. Those could stop at 0.05 eV/Å, so either may be a shelf and no true minimum.", "top_above_the_reactants_eV": {"rev-vdW-DF2": 0.42, "r²SCAN+rVV10": 0.47, "optB88-vdW": 0.41, "RPBE": 0.51, "range": "0.10 eV, 22% of their mean size (0.06 eV without RPBE)"}, "top_above_the_free_molecule_eV": {"rev-vdW-DF2": -0.06, "r²SCAN+rVV10": -0.12, "optB88-vdW": -0.08, "RPBE": 0.54, "range": "0.66 eV, 330% of their mean size (0.06 eV without RPBE)", "signs": "differ, but only by RPBE's"}, "reaction_energy_eV": {"rev-vdW-DF2": -1.12, "r²SCAN+rVV10": -1.26, "optB88-vdW": -1.22, "RPBE": -1.09, "range": "0.17 eV, 14% of their mean size (0.14 eV without RPBE)", "signs": "agree"}, "rates": {"about": "By transition-state theory, at kT/h over the highest in free energy of the top and the two sides, with no tunnelling, diffusion or count of equivalent paths. Where two fragments meet, a constant is per site, and is to be multiplied by both coverages. The adsorbate's atoms vibrate harmonically on a rigid slab, with imaginary modes and those under 50 cm⁻¹ raised to that, which understates the entropy of what is loosely bound.", "°C": [200, 300, 400], "forward": {"rev-vdW-DF2_zero_point_change_to_the_top_eV": -0.19, "rev-vdW-DF2_prefactor_over_the_top_at_300_°C_per_s": "3.3e+12", "log10_rate_constant_per_s": {"rev-vdW-DF2": [10.1, 10.5, 10.9], "r²SCAN+rVV10": [9.4, 10.0, 10.4], "optB88-vdW": [10.2, 10.6, 10.9], "RPBE": [9.0, 9.7, 10.1], "range": [1.2, 0.9, 0.8], "range_without_RPBE": [0.8, 0.6, 0.5]}}, "backward": {"rev-vdW-DF2_zero_point_change_to_the_top_eV": -0.08, "rev-vdW-DF2_prefactor_over_the_top_at_300_°C_per_s": "7.9e+12", "log10_rate_constant_per_s": {"rev-vdW-DF2": [-2.6, 0.1, 2.0], "r²SCAN+rVV10": [-4.8, -1.7, 0.5], "optB88-vdW": [-3.6, -0.7, 1.4], "RPBE": [-3.4, -0.5, 1.5], "range": [2.2, 1.8, 1.5], "range_without_RPBE": [2.2, 1.8, 1.5]}}, "from_the_gas": {"about": "Of an ideal gas that is trapped at every collision, and then either leaves or takes this step, on 15 sites a nm².", "collisions_per_site_and_s_at_10_Pa": [14000.0, 13000.0, 12000.0], "log10_chance_per_collision": {"rev-vdW-DF2": [-1.6, -1.8, -1.9], "r²SCAN+rVV10": [-1.0, -1.3, -1.5], "optB88-vdW": [-1.4, -1.6, -1.8], "RPBE": [-7.9, -7.1, -6.4], "range": [6.9, 5.8, 4.9], "range_without_RPBE": [0.6, 0.5, 0.4]}}}, "in_rev-vdW-DF2": {"apart": {"CH3OH*": "O to 1 Si", "CH3O*": "O to 1 Si", "H*": "H to 1 Si"}, "along_the_path": {"before": {"eV_against_the_top_on_the_structures_mesh": -0.43, "parting_O5–H6_Å": 0.99, "bonded": "O to 1 Si"}, "top": {"eV_against_the_top_on_the_structures_mesh": 0.0, "parting_O5–H6_Å": 1.31, "bonded": "O to 1 Si; H to 1 Si"}, "after": {"eV_against_the_top_on_the_structures_mesh": -1.46, "parting_O5–H6_Å": 3.74, "bonded": "O to 1 Si; H to 1 Si"}}, "at_the_top": {"bonds_to_the_slab_Å": {"O5–Si(s)": [1.81], "H6–Si(s)": [1.87]}, "own_bonds_Å": {"C1–H2": 1.1, "C1–H3": 1.1, "C1–H4": 1.1, "C1–O5": 1.45}, "bader_charge_e": -0.47, "bader_charges_e": {"C1": 0.43, "H2": 0.03, "H3": 0.04, "H4": 0.04, "O5": -1.22, "H6": 0.21}, "work_function_eV": {"clean": 4.74, "with_it": 4.21}, "largest_move_of_a_slab_atom_Å": 0.19, "wavenumbers_cm-1": "1364i 53 84 122 187 279 406 778 941 997 1124 1150 1405 1429 1442 2946 3029 3050", "structure_Å": "C1 0.00 0.00 2.75; H2 0.99 0.40 2.50; H3 -0.52 0.67 3.44; H4 0.09 -1.00 3.19; O5 -0.82 -0.09 1.56; H6 -1.51 0.97 1.21; Si(s) -0.29 -0.84 0.00; Si(s) -2.14 2.32 0.09"}}, "notes": ["No barrier was sought between the gas and its adsorbed state."], "run_times": ["a search for a fragment's poses with the learned potential PET-MAD (114 atoms): 486 s on 16 vCPUs (AMD EPYC).", "a search for a step's saddles with the learned potential PET-MAD (114 atoms): 3,084 s on 16 vCPUs (AMD EPYC).", "rev-vdW-DF2 search for a saddle and its ends in our DFT code, with the learned potential PET-MAD choosing the steps (114 atoms): 1,727 s on 16 vCPUs (AMD EPYC).", "rev-vdW-DF2 relaxation of a slab in our DFT code (108 atoms): 33 s on 16 vCPUs (AMD EPYC).", "rev-vdW-DF2 single point on a slab in our DFT code, with a search for lower electronic states, 3 runs (108 to 114 atoms): 26 to 305 s each on 16 vCPUs (AMD EPYC).", "r²SCAN+rVV10 single point on a slab in our DFT code, with a search for lower electronic states, 2 runs (108 to 114 atoms): 128 to 274 s each on 16 vCPUs (AMD EPYC).", "optB88-vdW single point on a slab in our DFT code, with a search for lower electronic states, 2 runs (108 to 114 atoms): 47 to 69 s each on 16 vCPUs (AMD EPYC).", "RPBE single point on a slab in our DFT code, with a search for lower electronic states, 2 runs (108 to 114 atoms): 37 to 45 s each on 16 vCPUs (AMD EPYC).", "searches for saddles and their ends with a learned potential, and not DFT (114 atoms): 11 s on one shared H100.", "rev-vdW-DF2 force constants of an adsorbate by finite differences in our DFT code (114 atoms): 851 s on 16 vCPUs (AMD EPYC)."]}